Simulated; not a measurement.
{"formula": "TiW3N4", "space_group": "Pm-3m", "property": "phonon-limited electrical resistivity", "method": {"name": "An attempt at harmonic phonons and their coupling to the electrons by linear response in r²SCAN, without spin–orbit coupling", "program": "dft", "known_error": "In our tests, several metals that have been made had an imaginary phonon in PBEsol, and of the 48 that didn't, three had one in r²SCAN."}, "structure": {"cell": {"a": 4.305}, "sites": [["Ti", "1a", 0, 0, 0], ["W", "3c", 0, 0.5, 0.5], ["N", "1b", 0.5, 0.5, 0.5], ["N", "3d", 0.5, 0, 0]], "relaxed_in": "r²SCAN", "starting_structure": "an ordered model of a disordered alloy, made by putting other elements into a structure from the Materials Project or the Crystallography Open Database and relaxing it with the learned potential PET-OMat"}, "values": {"resistivity_300K_microohm_cm": null}, "ground_state": {"method": "r²SCAN", "program": "dft", "energy_above_hull_meV_per_atom": 534, "magnetic_order": "none"}, "notes_on_the_results": {"notes": ["No value is given. In r²SCAN it has an imaginary harmonic phonon, of 46.5i meV at Γ. The crystal may distort, or be held by its atoms' own motion, or the functional may be wrong. Over the three modes of that frequency, N has 92% of the atoms' mean square displacement. Of the mean square motion between N and its nearest neighbours (W and Ti), 15% is along the bonds and the rest across them. The run stops at the first phonon past about 2.5i meV, so any that it hadn't reached may be more strongly imaginary. Spin–orbit coupling is left out, which may matter with W."]}, "run_times": {"this_property": ["r²SCAN single point, 2 runs (8 atoms): 4 s (108 k-points) and 6 s (1,024 k-points) on 4 vCPUs (AMD EPYC).", "r²SCAN relaxation (8 atoms, 500 k-points, 4 steps): 8 s on 4 vCPUs (AMD EPYC).", "r²SCAN DFPT electron–phonon coupling with its ground state, Boltzmann resistivity and Eliashberg equations, stopped early after an imaginary phonon (8 atoms, 9×9×9 k-mesh, 3×3×3 q-mesh): 3.1 min on 60 vCPUs (Intel Xeon).", "Together these used 3.2 vCPU-hours."]}}